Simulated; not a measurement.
{"formula": "Sb2O3", "space_group": "P2_1/c", "property": "orbital make-up of the electronic states", "method": {"name": "r²SCAN, with Löwdin's projections of the states", "program": "our DFT code", "known_error": "In our tests on 61 crystals, our DFT code and VASP agreed within 0.05 eV on a centre and 1 point on a share nine times in ten, but another choice of orbitals often changes a share by 10 to 60% of itself, and typically moves a centre by 0.1 eV, or by 0.3 for an early metal's d and 0.7 for a metal's p."}, "notes": ["Our DFT code projects the states on free atoms' orbitals, made orthogonal by Löwdin's method, and our own script averages over energy, so counts and shares are approximate.", "A shell's centre is the mean energy of the middle 80% of its filled states, over all its element's atoms, and its marks are the means around their 10% and 90% points. Its count includes its share of the bonds, so a formally empty shell has one too.", "What a shell has below the lowest energy that is counted, as in the 2s bands of N, O and F, is left out, so its count can be short.", "Energies are from the valence-band top, and states are counted down to −12 eV, or −17 for Sb 5s. A shell may have gaps between its marks, so its centre is a mean and needn't be a level. Weight in a distant band can pull a mark far out, and the centre too.", "The shares of the highest filled and the lowest empty state are means over any states that are degenerate with them. Those within 0.3 eV can differ, since a flatter band nearby can outweigh that state.", "The rest of the states lies in shells that aren't named, such as most elements' outer s, or in no orbital, as between the atoms.", "These states are calculated without spin–orbit coupling, which would split Sb 5p.", "The remaining notes are on the crystal's structure and ground state.", "The gap in r²SCAN is typically 20 to 30% too narrow, by our tests."], "structure": {"cell": {"a": 8.232, "b": 4.834, "c": 10.706, "beta": 121}, "sites": [["Sb", "4e", 0.0866, 0.1837, 0.3977], ["Sb", "4e", 0.396, 0.6506, 0.3029], ["O", "4e", 0.0967, 0.6583, 0.8049], ["O", "4e", 0.1557, 0.6092, 0.107], ["O", "4e", 0.4486, 0.0404, 0.2839]], "relaxed_in": "r²SCAN", "starting_structure": "a calculated one from the Materials Project"}, "values": {"filled_shells": {"Sb 5s": {"electrons_per_atom": 1.5, "centre_eV": -6.29, "lower_mark_eV": -9.6, "upper_mark_eV": -0.8}, "Sb 5p": {"electrons_per_atom": 1.6, "centre_eV": -3.67, "lower_mark_eV": -6.0, "upper_mark_eV": -0.9}, "O 2p": {"electrons_per_atom": 5.0, "centre_eV": -3.34, "lower_mark_eV": -7.1, "upper_mark_eV": -1.3}}, "shares_within_0.3_eV_of_the_valence_band_top_percent": {"O 2p": 54, "Sb 5s": 24, "Sb 5p": 20, "the rest": 3}, "shares_within_0.3_eV_of_the_conduction_band_bottom_percent": {"Sb 5p": 68, "O 2p": 14, "Sb 5s": 3, "the rest": 15}, "shares_of_the_highest_filled_state_percent": {"O 2p": 56, "Sb 5s": 24, "Sb 5p": 18, "the rest": 2}, "shares_of_the_lowest_empty_state_percent": {"Sb 5p": 68, "O 2p": 14, "Sb 5s": 3, "the rest": 15}}, "ground_state": {"method": "r²SCAN", "program": "our DFT code", "energy_above_hull_meV_per_atom": 18, "magnetic_order": "none"}, "notes_on_the_results": {"notes": ["The remaining notes are on the crystal's structure and ground state.", "The crystal lies 18 meV per atom above another structure of this formula, a measured one (COD 9007609) in space group Fd-3m, made of separate Sb₄O₆ molecules."]}, "run_times": {"this_property": ["Our DFT code, r²SCAN single point with density of states (20 atoms, 60 k-points, 504-point k-mesh for the density of states): 58 s on 16 vCPUs (Intel Xeon)."]}}